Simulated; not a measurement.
{"material": "amorphous Ga₀.₇Y₀.₃O₁.₅ on GaAs", "family": "amorphous insulators on silicon, germanium and other cubic channels", "design": {"channel": "GaAs", "host": "Ga", "guest": "Y", "share": 0.3, "nitrogen": 0}, "what": "one periodic stack of amorphous Ga₀.₇Y₀.₃O₁.₅ and GaAs(001), with two interfaces", "formula": "Ga90Y18As40O102", "method": "A stack is periodic, with two abrupt interfaces on GaAs(001), and has no native oxide, interlayer, hydrogen or fixed charge. Both of the channel's faces end in Ga. The insulator has just enough extra anions to take the electrons of the faces' cut bonds. The insulator was melted and quenched between the faces by the learned potential PET-MAD, with every mass set to 25 u, under restraints that keep the channel whole, its back bonds free of anions, the anions apart and the film unpolarised. Then r²SCAN relaxed it for up to about eight steps at one k-point, with the channel's inner planes held, and lined up the two sides by the potentials at their atoms. The insulator's edges are medians over 6 cells of the glass alone, which PET-MAD quenched and r²SCAN relaxed. They are from PBE0 with 1/ε∞ of exact exchange, in one snapshot of PET-MAD's zero-point and 300 K vibrations. The channel's edges are HSE06's at r²SCAN's lattice, with the valence edge raised as spin–orbit coupling raises r²SCAN's. The code is our DFT code, but for the channel's lattice and spin–orbit shift and the glass's ε∞, which are VASP's.", "check_against_measurements": {"summary": "This method failed its check, against internal photoemission from one group on 12 channels and photoemission from seven groups on silicon. Between channels, a change in the insulator's conduction edge over the channel's valence edge was 0.68 eV off (root mean square), where 0.5 was allowed and predicting no change gives 0.70. A change of insulator was 0.69 eV off for electrons, against 0.64, and 0.87 for holes, against 0.92. Without silica, both were about twice as far off as predicting no change. Against internal photoemission, the conduction edges of insulators other than silica lay 0.5 eV too low on silicon, on average, and 0.5 eV too high on germanium. Barriers for holes were 0.7 eV too high on average, and Al₂O₃'s and HfO₂'s on silicon 0.9 to 2.3 eV too high. Nine of the alloy channels weren't compared, SiGe among them. The channel's gap, which the barrier for electrons subtracts, is unchecked, as are the density, the permittivity and the bonds.", "properties": {}}, "caveats": ["The potential feels no long-range field, and it sets where the ions near the interface end up, and so the interface's dipole. Melting eight pairs again in r²SCAN moved their mean barriers by up to 0.7 eV, and the standard errors leave that out.", "A stack has a gap if r²SCAN gives it over 0.3 eV at its one k-point. The others are averaged in, and the mean is unsound if they are the majority.", "By our own rule, a cell is partly crystallised if its cations' strongest Bragg peak is over half a perfect crystal's. Glassy ones have 0.15 to 0.4 of it, and some lie between.", "The hybrid's gaps of these glasses can miss those of real films by about 2 eV either way. Silica's is 9.9 eV against a measured 8.9 (Afanas'ev and Stesmans, 2000)."], "this_stack": {"electron_barrier_ev": 0.215, "hole_barrier_ev": 3.764, "r2scan_gap_at_one_k_point_ev": 0.976}, "mean_of_all_stacks": {"electron_barrier_ev": 0.783, "hole_barrier_ev": 3.196, "percent_with_a_gap": 100.0}, "partly_crystallised": false, "strongest_bragg_peak_of_the_cations": 0.172, "mean_atom_of_the_channel_faces": {"bonds_to_insulator_anions": 1.938, "bonds_to_insulator_cations": 0.188, "bonds_along_the_face": 0.0, "share_with_under_four_bonds": 0.062}, "largest_force_left_ev_angstrom": 0.567, "quench_ps": 14.4, "structure_from_learned_potential": {"lattice_angstrom": [[11.336, 0.0, 0.0], [0.0, 11.336, 0.0], [0.0, 0.0, 34.086]], "sites_fractional": [["Ga", 0.0493, 0.0093, 0.4262], ["Ga", 0.2478, 0.241, 0.412], ["Ga", 0.0017, 0.487, 0.4148], ["Ga", 0.2875, 0.7858, 0.4145], ["Ga", 0.5179, 0.0006, 0.4137], ["Ga", 0.7796, 0.2919, 0.4181], ["Ga", 0.4995, 0.5355, 0.4138], ["Ga", 0.7236, 0.7278, 0.4229], ["As", 0.1345, 0.3778, 0.3722], ["As", 0.3893, 0.1294, 0.3738], ["As", 0.1355, 0.8845, 0.3753], ["As", 0.3788, 0.6438, 0.3691], ["As", 0.6266, 0.3871, 0.377], ["As", 0.8847, 0.1251, 0.3832], ["As", 0.6421, 0.8747, 0.3743], ["As", 0.8782, 0.6305, 0.3792], ["Ga", 1.0, 0.2477, 0.3348], ["Ga", 0.257, 0.0056, 0.3323], ["Ga", 0.002, 0.7534, 0.3352], ["Ga", 0.2562, 0.5075, 0.3317], ["Ga", 0.51, 0.2592, 0.3331], ["Ga", 0.7613, 0.0082, 0.3352], ["Ga", 0.5105, 0.7616, 0.3311], ["Ga", 0.7548, 0.5063, 0.3344], ["As", 0.125, 0.125, 0.291], ["As", 0.375, 0.375, 0.291], ["As", 0.125, 0.625, 0.291], ["As", 0.375, 0.875, 0.291], ["As", 0.625, 0.125, 0.291], ["As", 0.875, 0.375, 0.291], ["As", 0.625, 0.625, 0.291], ["As", 0.875, 0.875, 0.291], ["Ga", 0.0, 0.0, 0.2494], ["Ga", 0.25, 0.25, 0.2494], ["Ga", 0.0, 0.5, 0.2494], ["Ga", 0.25, 0.75, 0.2494], ["Ga", 0.5, 0.0, 0.2494], ["Ga", 0.75, 0.25, 0.2494], ["Ga", 0.5, 0.5, 0.2494], ["Ga", 0.75, 0.75, 0.2494], ["As", 0.125, 0.375, 0.2079], ["As", 0.375, 0.125, 0.2079], ["As", 0.125, 0.875, 0.2079], ["As", 0.375, 0.625, 0.2079], ["As", 0.625, 0.375, 0.2079], ["As", 0.875, 0.125, 0.2079], ["As", 0.625, 0.875, 0.2079], ["As", 0.875, 0.625, 0.2079], ["Ga", 0.0, 0.25, 0.1663], ["Ga", 0.25, 0.0, 0.1663], ["Ga", 0.0, 0.75, 0.1663], ["Ga", 0.25, 0.5, 0.1663], ["Ga", 0.5, 0.25, 0.1663], ["Ga", 0.75, 0.0, 0.1663], ["Ga", 0.5, 0.75, 0.1663], ["Ga", 0.75, 0.5, 0.1663], ["As", 0.125, 0.125, 0.1247], ["As", 0.375, 0.375, 0.1247], ["As", 0.125, 0.625, 0.1247], ["As", 0.375, 0.875, 0.1247], ["As", 0.625, 0.125, 0.1247], ["As", 0.875, 0.375, 0.1247], ["As", 0.625, 0.625, 0.1247], ["As", 0.875, 0.875, 0.1247], ["Ga", 0.001, 0.9921, 0.0828], ["Ga", 0.2503, 0.2514, 0.0862], ["Ga", 0.9985, 0.5009, 0.0837], ["Ga", 0.249, 0.7532, 0.0825], ["Ga", 0.5009, 0.0035, 0.0816], ["Ga", 0.7467, 0.2493, 0.082], ["Ga", 0.5044, 0.5059, 0.0797], ["Ga", 0.749, 0.7467, 0.0788], ["As", 0.1279, 0.3737, 0.0467], ["As", 0.3716, 0.1352, 0.0438], ["As", 0.1232, 0.8718, 0.0386], ["As", 0.3804, 0.6458, 0.0388], ["As", 0.6275, 0.372, 0.0367], ["As", 0.8789, 0.1205, 0.0422], ["As", 0.6185, 0.8827, 0.0335], ["As", 0.8815, 0.6159, 0.0367], ["Ga", 0.0245, 0.2335, 0.0045], ["Ga", 0.2287, 0.0332, 0.0028], ["Ga", 0.0403, 0.708, 0.9965], ["Ga", 0.2519, 0.5028, 0.0078], ["Ga", 0.4625, 0.2768, 0.9983], ["Ga", 0.7652, 0.0004, 0.9964], ["Ga", 0.4474, 0.8165, 0.9912], ["Ga", 0.8004, 0.4469, 0.9979], ["O", 0.5846, 0.4521, 0.8156], ["O", 0.2001, 0.2758, 0.7477], ["O", 0.9997, 0.3646, 0.5948], ["O", 0.1286, 0.1505, 0.4396], ["O", 0.6273, 0.2598, 0.5417], ["O", 0.2654, 0.739, 0.8028], ["Y", 0.6176, 0.4801, 0.6354], ["O", 0.1448, 0.0809, 0.5257], ["O", 0.3395, 0.1682, 0.8168], ["O", 0.5322, 0.4573, 0.4944], ["O", 0.8984, 0.3846, 0.4406], ["Ga", 0.8758, 0.0369, 0.905], ["Ga", 0.3792, 0.3635, 0.9272], ["O", 0.4688, 0.5804, 0.7404], ["O", 0.7071, 0.2681, 0.4666], ["Ga", 0.6602, 0.6801, 0.847], ["Ga", 0.7958, 0.0902, 0.7384], ["Ga", 0.8063, 0.8912, 0.586], ["Ga", 0.1673, 0.4252, 0.7699], ["Ga", 0.237, 0.3425, 0.5597], ["Y", 0.3848, 0.3992, 0.7264], ["O", 0.2943, 0.7892, 0.73], ["Ga", 0.3342, 0.1667, 0.6227], ["Y", 0.0782, 0.8266, 0.8207], ["O", 0.0836, 0.5114, 0.4617], ["Y", 0.0192, 0.1559, 0.5718], ["O", 0.9517, 0.9638, 0.5868], ["Ga", 0.0638, 0.8185, 0.9068], ["O", 0.6076, 0.6271, 0.4381], ["Ga", 0.8903, 0.3374, 0.924], ["Ga", 0.2324, 0.5717, 0.4671], ["O", 0.7021, 0.0529, 0.7805], ["Y", 0.5005, 0.1008, 0.7829], ["O", 0.1413, 0.5853, 0.9794], ["O", 0.8893, 0.8736, 0.8036], ["O", 0.9974, 0.7328, 0.9459], ["O", 0.4747, 0.2411, 0.9474], ["Ga", 0.5598, 0.2269, 0.6917], ["O", 0.3131, 0.2754, 0.8848], ["O", 0.7781, 0.4632, 0.945], ["Ga", 0.8762, 0.6378, 0.6504], ["O", 0.076, 0.8765, 0.6778], ["O", 0.5609, 0.203, 0.837], ["O", 0.4166, 0.7542, 0.5799], ["O", 0.5428, 0.3872, 0.6849], ["O", 0.2561, 0.7269, 0.4629], ["O", 0.5514, 0.4907, 0.5746], ["Y", 0.1031, 0.2286, 0.6918], ["Y", 0.1346, 0.6959, 0.7], ["O", 0.3581, 0.4825, 0.4393], ["O", 0.9956, 0.9462, 0.8834], ["O", 0.9911, 0.5658, 0.5496], ["O", 0.7834, 0.8008, 0.4659], ["Ga", 0.6661, 0.4575, 0.9057], ["Y", 0.7247, 0.1224, 0.5094], ["O", 0.8436, 0.7936, 0.6349], ["O", 0.7535, 0.4987, 0.7442], ["O", 0.9997, 0.4273, 0.7675], ["O", 0.6809, 0.6296, 0.6727], ["Ga", 0.7103, 0.8108, 0.5118], ["O", 0.0534, 0.6983, 0.8673], ["O", 0.4009, 0.0178, 0.5962], ["O", 0.4892, 0.2393, 0.74], ["O", 0.4796, 0.1236, 0.6578], ["O", 0.065, 0.9167, 0.4694], ["O", 0.5051, 0.4364, 0.8977], ["O", 0.2126, 0.5508, 0.7355], ["O", 0.3393, 0.9428, 0.9747], ["O", 0.3547, 0.402, 0.9821], ["Ga", 0.8317, 0.5834, 0.5608], ["O", 0.2265, 0.4774, 0.5923], ["Y", 0.7028, 0.8344, 0.6792], ["Ga", 0.7309, 0.4608, 0.7985], ["O", 0.4265, 0.5733, 0.6442], ["Y", 0.0706, 0.833, 0.6146], ["Ga", 0.7697, 0.1418, 0.6447], ["O", 0.3764, 0.3063, 0.5346], ["O", 0.0787, 0.2125, 0.8167], ["O", 0.6811, 0.7538, 0.7376], ["O", 0.5159, 0.848, 0.654], ["O", 0.9152, 0.1972, 0.7424], ["O", 0.7007, 0.1374, 0.6954], ["Ga", 0.5048, 0.3346, 0.5658], ["Y", 0.8486, 0.7276, 0.7652], ["O", 0.9143, 0.3315, 0.9802], ["O", 0.4922, 0.7057, 0.8463], ["O", 0.3347, 0.0351, 0.748], ["O", 0.8913, 0.2102, 0.5266], ["Ga", 0.3239, 0.9198, 0.9201], ["O", 0.3094, 0.2589, 0.4632], ["O", 0.2071, 0.2158, 0.5918], ["O", 0.6699, 0.8498, 0.8445], ["Ga", 0.2053, 0.126, 0.7807], ["O", 0.4397, 0.9723, 0.8813], ["Y", 0.4679, 0.6155, 0.5329], ["Ga", 0.7678, 0.9614, 0.8218], ["Ga", 0.1661, 0.9259, 0.5097], ["O", 0.7842, 0.4775, 0.5227], ["O", 0.3391, 0.932, 0.5134], ["O", 0.8162, 0.5277, 0.6146], ["Ga", 0.3294, 0.4438, 0.6344], ["O", 0.8458, 0.9437, 0.7172], ["Ga", 0.3401, 0.8922, 0.5662], ["Ga", 0.6679, 0.3807, 0.5039], ["O", 0.0329, 0.3918, 0.9029], ["O", 0.1285, 0.1376, 0.9786], ["O", 0.1263, 0.3169, 0.5208], ["O", 0.0384, 0.789, 0.752], ["O", 0.7725, 0.6169, 0.8137], ["Ga", 0.9531, 0.271, 0.7888], ["O", 0.727, 0.9511, 0.5416], ["O", 0.8065, 0.3154, 0.8095], ["O", 0.9277, 0.1741, 0.6379], ["Ga", 0.5044, 0.8675, 0.8459], ["Y", 0.113, 0.2068, 0.8851], ["Ga", 0.4018, 0.7323, 0.6339], ["Ga", 0.6234, 0.6041, 0.7247], ["Ga", 0.3289, 0.6459, 0.7639], ["Ga", 0.008, 0.9315, 0.7241], ["O", 0.4617, 0.9159, 0.7977], ["Ga", 0.5301, 0.9945, 0.629], ["O", 0.9432, 0.181, 0.9135], ["O", 0.2272, 0.7967, 0.909], ["O", 0.2568, 0.7903, 0.6474], ["O", 0.1881, 0.9747, 0.8046], ["O", 0.1095, 0.0562, 0.7291], ["O", 0.0418, 0.6354, 0.6325], ["O", 0.423, 0.315, 0.6135], ["O", 0.9267, 0.6264, 0.704], ["Ga", 0.3584, 0.1164, 0.8696], ["Y", 0.9588, 0.3997, 0.5039], ["O", 0.5484, 0.7805, 0.5087], ["Y", 0.2672, 0.9595, 0.6934], ["O", 0.4046, 0.89, 0.4324], ["O", 0.7543, 0.3298, 0.888], ["Y", 0.4349, 0.3609, 0.8366], ["O", 0.6994, 0.9984, 0.6256], ["O", 0.1787, 0.8616, 0.5617], ["Y", 0.11, 0.5668, 0.9135], ["Ga", 0.3838, 0.3913, 0.4856], ["O", 0.7889, 0.0798, 0.8585], ["Ga", 0.4675, 0.8983, 0.4828], ["O", 0.3063, 0.5233, 0.5132], ["O", 0.3126, 0.4501, 0.7932], ["O", 0.7902, 0.9827, 0.9459], ["O", 0.956, 0.3835, 0.681], ["Y", 0.4397, 0.6323, 0.9028], ["Ga", 0.7168, 0.2263, 0.8484], ["Ga", 0.1826, 0.191, 0.49], ["O", 0.4582, 0.7804, 0.9401], ["O", 0.7282, 0.2997, 0.6318], ["O", 0.7729, 0.7351, 0.5578], ["O", 0.2917, 0.5082, 0.9101], ["Ga", 0.8872, 0.3461, 0.6325], ["O", 0.2367, 0.0561, 0.8997], ["O", 0.572, 0.0178, 0.4666], ["Ga", 0.31, 0.8879, 0.7788], ["Ga", 0.9057, 0.469, 0.7227], ["Ga", 0.0658, 0.5156, 0.5945], ["O", 0.2608, 0.3717, 0.6758], ["O", 0.2298, 0.1159, 0.6607], ["O", 0.6523, 0.6149, 0.8952]]}, "structure_after_r2scan": {"lattice_angstrom": [[11.336, 0.0, 0.0], [0.0, 11.336, 0.0], [0.0, 0.0, 34.086]], "sites_fractional": [["Ga", 0.0335, 0.9994, 0.423], ["Ga", 0.2344, 0.2311, 0.4111], ["Ga", 0.9893, 0.4768, 0.4153], ["Ga", 0.2741, 0.7765, 0.4136], ["Ga", 0.5051, 0.9897, 0.4143], ["Ga", 0.7669, 0.2791, 0.4176], ["Ga", 0.4888, 0.5255, 0.4149], ["Ga", 0.7143, 0.7176, 0.4228], ["As", 0.1264, 0.3733, 0.3723], ["As", 0.3827, 0.124, 0.3744], ["As", 0.129, 0.8791, 0.3734], ["As", 0.3729, 0.6374, 0.3694], ["As", 0.6188, 0.3813, 0.3772], ["As", 0.8758, 0.1184, 0.382], ["As", 0.635, 0.8692, 0.375], ["As", 0.8723, 0.6248, 0.3796], ["Ga", 0.9951, 0.2435, 0.3344], ["Ga", 0.2534, 0.0015, 0.332], ["Ga", 0.9974, 0.748, 0.3348], ["Ga", 0.2513, 0.5022, 0.3319], ["Ga", 0.5046, 0.254, 0.3332], ["Ga", 0.7545, 0.0021, 0.3348], ["Ga", 0.5054, 0.7567, 0.3314], ["Ga", 0.75, 0.5018, 0.3347], ["As", 0.125, 0.125, 0.291], ["As", 0.375, 0.375, 0.291], ["As", 0.125, 0.625, 0.291], ["As", 0.375, 0.875, 0.291], ["As", 0.625, 0.125, 0.291], ["As", 0.875, 0.375, 0.291], ["As", 0.625, 0.625, 0.291], ["As", 0.875, 0.875, 0.291], ["Ga", 0.0, 0.0, 0.2494], ["Ga", 0.25, 0.25, 0.2494], ["Ga", 0.0, 0.5, 0.2494], ["Ga", 0.25, 0.75, 0.2494], ["Ga", 0.5, 0.0, 0.2494], ["Ga", 0.75, 0.25, 0.2494], ["Ga", 0.5, 0.5, 0.2494], ["Ga", 0.75, 0.75, 0.2494], ["As", 0.125, 0.375, 0.2079], ["As", 0.375, 0.125, 0.2079], ["As", 0.125, 0.875, 0.2079], ["As", 0.375, 0.625, 0.2079], ["As", 0.625, 0.375, 0.2079], ["As", 0.875, 0.125, 0.2079], ["As", 0.625, 0.875, 0.2079], ["As", 0.875, 0.625, 0.2079], ["Ga", 0.0, 0.25, 0.1663], ["Ga", 0.25, 0.0, 0.1663], ["Ga", 0.0, 0.75, 0.1663], ["Ga", 0.25, 0.5, 0.1663], ["Ga", 0.5, 0.25, 0.1663], ["Ga", 0.75, 0.0, 0.1663], ["Ga", 0.5, 0.75, 0.1663], ["Ga", 0.75, 0.5, 0.1663], ["As", 0.125, 0.125, 0.1247], ["As", 0.375, 0.375, 0.1247], ["As", 0.125, 0.625, 0.1247], ["As", 0.375, 0.875, 0.1247], ["As", 0.625, 0.125, 0.1247], ["As", 0.875, 0.375, 0.1247], ["As", 0.625, 0.625, 0.1247], ["As", 0.875, 0.875, 0.1247], ["Ga", 0.0005, 0.9919, 0.0832], ["Ga", 0.2499, 0.2514, 0.0867], ["Ga", 0.9969, 0.5025, 0.0838], ["Ga", 0.2471, 0.755, 0.0825], ["Ga", 0.4991, 0.0029, 0.0827], ["Ga", 0.7465, 0.2493, 0.0826], ["Ga", 0.5028, 0.5048, 0.0811], ["Ga", 0.7497, 0.7467, 0.0801], ["As", 0.1265, 0.3727, 0.0472], ["As", 0.3691, 0.1337, 0.0443], ["As", 0.1185, 0.8723, 0.0377], ["As", 0.3779, 0.6413, 0.0401], ["As", 0.6236, 0.3714, 0.0382], ["As", 0.8756, 0.1171, 0.0424], ["As", 0.615, 0.8776, 0.0365], ["As", 0.8798, 0.6187, 0.0366], ["Ga", 0.0177, 0.236, 0.0065], ["Ga", 0.2276, 0.0321, 0.003], ["Ga", 0.0383, 0.7067, 0.9949], ["Ga", 0.2487, 0.5007, 0.008], ["Ga", 0.4624, 0.2742, 0.0001], ["Ga", 0.7562, 0.9939, 0.9995], ["Ga", 0.4463, 0.808, 0.9953], ["Ga", 0.7932, 0.4497, 0.0006], ["O", 0.5716, 0.47, 0.8227], ["O", 0.1747, 0.2425, 0.7503], ["O", 0.9734, 0.3286, 0.5967], ["O", 0.1143, 0.1387, 0.4371], ["O", 0.6042, 0.236, 0.5405], ["O", 0.2563, 0.7384, 0.793], ["Y", 0.5914, 0.4493, 0.6351], ["O", 0.1243, 0.0579, 0.5226], ["O", 0.3289, 0.1483, 0.8208], ["O", 0.5151, 0.4359, 0.4923], ["O", 0.8851, 0.3718, 0.4397], ["Ga", 0.8596, 0.031, 0.9106], ["Ga", 0.371, 0.3509, 0.9296], ["O", 0.4444, 0.551, 0.7402], ["O", 0.6947, 0.2461, 0.4656], ["Ga", 0.6279, 0.6378, 0.8428], ["Ga", 0.7766, 0.0593, 0.7396], ["Ga", 0.784, 0.863, 0.587], ["Ga", 0.1425, 0.3956, 0.7731], ["Ga", 0.2145, 0.3124, 0.5602], ["Y", 0.3558, 0.3724, 0.7273], ["O", 0.2619, 0.7395, 0.7145], ["Ga", 0.3141, 0.1386, 0.622], ["Y", 0.07, 0.8096, 0.8128], ["O", 0.0685, 0.4978, 0.4628], ["Y", 0.9981, 0.1236, 0.5699], ["O", 0.9312, 0.9322, 0.5871], ["Ga", 0.0708, 0.8218, 0.9058], ["O", 0.5993, 0.6162, 0.4385], ["Ga", 0.8787, 0.3376, 0.928], ["Ga", 0.2162, 0.5624, 0.467], ["O", 0.6869, 0.032, 0.7836], ["Y", 0.4922, 0.088, 0.7847], ["O", 0.1399, 0.5836, 0.9789], ["O", 0.8819, 0.8687, 0.8053], ["O", 0.9994, 0.7316, 0.9438], ["O", 0.4672, 0.2287, 0.9499], ["Ga", 0.5352, 0.2002, 0.6921], ["O", 0.3046, 0.2558, 0.8888], ["O", 0.764, 0.4576, 0.9474], ["Ga", 0.8447, 0.6077, 0.6502], ["O", 0.0447, 0.8237, 0.6738], ["O", 0.5508, 0.2032, 0.837], ["O", 0.3998, 0.7292, 0.5774], ["O", 0.5146, 0.36, 0.6849], ["O", 0.2353, 0.7186, 0.4618], ["O", 0.5312, 0.4662, 0.5741], ["Y", 0.0801, 0.1901, 0.6936], ["Y", 0.0945, 0.6495, 0.6987], ["O", 0.3426, 0.4741, 0.4391], ["O", 0.0047, 0.9683, 0.8966], ["O", 0.9665, 0.5356, 0.5512], ["O", 0.7709, 0.791, 0.4664], ["Ga", 0.6546, 0.4494, 0.9076], ["Y", 0.7045, 0.0977, 0.5088], ["O", 0.8098, 0.7622, 0.6348], ["O", 0.7187, 0.4593, 0.7438], ["O", 0.9744, 0.4008, 0.767], ["O", 0.6529, 0.5985, 0.6724], ["Ga", 0.6937, 0.791, 0.5116], ["O", 0.0525, 0.7089, 0.8652], ["O", 0.3787, 0.9922, 0.5952], ["O", 0.4618, 0.2142, 0.74], ["O", 0.465, 0.101, 0.6552], ["O", 0.0494, 0.9016, 0.4649], ["O", 0.494, 0.4253, 0.9006], ["O", 0.1887, 0.5218, 0.7402], ["O", 0.3387, 0.9321, 0.9788], ["O", 0.354, 0.3996, 0.9829], ["Ga", 0.8061, 0.555, 0.5609], ["O", 0.1982, 0.4455, 0.5928], ["Y", 0.6708, 0.8024, 0.6789], ["Ga", 0.7124, 0.4423, 0.7993], ["O", 0.3975, 0.5494, 0.6429], ["Y", 0.0518, 0.794, 0.6099], ["Ga", 0.7428, 0.1094, 0.6468], ["O", 0.3538, 0.2913, 0.5339], ["O", 0.0549, 0.2102, 0.8202], ["O", 0.6496, 0.7233, 0.7374], ["O", 0.4907, 0.8191, 0.6524], ["O", 0.899, 0.1618, 0.7451], ["O", 0.6768, 0.1088, 0.6981], ["Ga", 0.4825, 0.3116, 0.565], ["Y", 0.8169, 0.7271, 0.7673], ["O", 0.9068, 0.3369, 0.9844], ["O", 0.468, 0.6944, 0.8492], ["O", 0.3506, 0.9803, 0.7397], ["O", 0.8718, 0.1836, 0.5263], ["Ga", 0.3346, 0.8975, 0.9248], ["O", 0.2904, 0.2468, 0.4628], ["O", 0.186, 0.1831, 0.5906], ["O", 0.66, 0.8211, 0.8407], ["Ga", 0.1802, 0.1349, 0.795], ["O", 0.4446, 0.9629, 0.8862], ["Y", 0.4559, 0.596, 0.5315], ["Ga", 0.7552, 0.9452, 0.8255], ["Ga", 0.1504, 0.9026, 0.5055], ["O", 0.7634, 0.452, 0.5217], ["O", 0.3223, 0.9121, 0.5137], ["O", 0.787, 0.4994, 0.6139], ["Ga", 0.3033, 0.4172, 0.6347], ["O", 0.8171, 0.9081, 0.7188], ["Ga", 0.3134, 0.8645, 0.5662], ["Ga", 0.6476, 0.3554, 0.5028], ["O", 0.0261, 0.3856, 0.9105], ["O", 0.1267, 0.1444, 0.9761], ["O", 0.1049, 0.2941, 0.5207], ["O", 0.0092, 0.7566, 0.7505], ["O", 0.7619, 0.5972, 0.8116], ["Ga", 0.9286, 0.2493, 0.7894], ["O", 0.7078, 0.9285, 0.5429], ["O", 0.783, 0.296, 0.8099], ["O", 0.9017, 0.139, 0.6407], ["Ga", 0.5017, 0.853, 0.8507], ["Y", 0.1056, 0.1725, 0.91], ["Ga", 0.3764, 0.7074, 0.6311], ["Ga", 0.5993, 0.5721, 0.7244], ["Ga", 0.3083, 0.6386, 0.7536], ["Ga", 0.9812, 0.8932, 0.7177], ["O", 0.4466, 0.9154, 0.8061], ["Ga", 0.5058, 0.9663, 0.6282], ["O", 0.9173, 0.1769, 0.9224], ["O", 0.2315, 0.78, 0.9107], ["O", 0.2363, 0.787, 0.635], ["O", 0.1725, 0.9716, 0.8019], ["O", 0.0851, 0.0122, 0.7204], ["O", 0.014, 0.5995, 0.6335], ["O", 0.3976, 0.2912, 0.6125], ["O", 0.8903, 0.5961, 0.7041], ["Ga", 0.3516, 0.0995, 0.8746], ["Y", 0.9397, 0.3788, 0.5031], ["O", 0.5324, 0.7619, 0.5072], ["Y", 0.2428, 0.9225, 0.69], ["O", 0.3914, 0.8794, 0.4321], ["O", 0.7448, 0.3239, 0.8892], ["Y", 0.4178, 0.3517, 0.8406], ["O", 0.6753, 0.9681, 0.6266], ["O", 0.1541, 0.8333, 0.5563], ["Y", 0.1031, 0.563, 0.9137], ["Ga", 0.3625, 0.3788, 0.485], ["O", 0.7729, 0.0644, 0.8627], ["Ga", 0.451, 0.8823, 0.4829], ["O", 0.2912, 0.5133, 0.5128], ["O", 0.2886, 0.4014, 0.7965], ["O", 0.7694, 0.9695, 0.9489], ["O", 0.928, 0.3522, 0.683], ["Y", 0.4269, 0.6217, 0.9065], ["Ga", 0.7048, 0.2136, 0.8523], ["Ga", 0.1638, 0.1721, 0.4883], ["O", 0.4554, 0.7721, 0.9435], ["O", 0.703, 0.2679, 0.6336], ["O", 0.7524, 0.7086, 0.5568], ["O", 0.281, 0.4945, 0.9093], ["Ga", 0.8638, 0.3075, 0.6349], ["O", 0.2397, 0.032, 0.9066], ["O", 0.5567, 0.0028, 0.4679], ["Ga", 0.3061, 0.8908, 0.7811], ["Ga", 0.8739, 0.441, 0.7234], ["Ga", 0.0372, 0.4789, 0.5959], ["O", 0.2334, 0.3522, 0.6771], ["O", 0.2154, 0.0927, 0.6615], ["O", 0.638, 0.6041, 0.8949]]}, "definitions": "The barrier for holes is the channel's valence edge less the insulator's, and that for electrons is the insulator's conduction edge less the channel's. By our own rule, the glass's valence edge passes over one filled level for every 20 anions, which in oxides usually puts it 0.2 to 0.7 eV under the highest, and with nitrogen can put it further. Its conduction edge passes over up to as many empty levels that are spread over fewer than ten atoms.", "run_times": ["r²SCAN and HSE06 on the channel's crystal in our DFT code (8 atoms): 46 s on 16 vCPUs (Intel Xeon).", "melt, quench and vibrations of the glass with PET-MAD, 6 runs (115 atoms): 2,493 to 2,581 s each on 4 vCPUs (AMD EPYC).", "r²SCAN relaxation of the glass in our DFT code, 6 runs (115 atoms): 159 to 598 s each on 16 vCPUs (AMD EPYC, Intel Xeon).", "levels of the glass in our DFT code, once with HSE06 and twice with dielectric-dependent PBE0, 6 runs (115 atoms): 374 to 650 s each on 16 vCPUs (AMD EPYC).", "melt and quench of the insulator on the channel with PET-MAD, 10 runs (250 atoms): 630 to 1,805 s each on 16 vCPUs (AMD EPYC, Intel Xeon).", "r²SCAN relaxation of the stack in our DFT code, 10 runs (250 atoms): 332 to 752 s each on 16 vCPUs (AMD EPYC, Intel Xeon)."]}